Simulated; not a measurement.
{"formula": "Co2FeSi", "space_group": "Fm-3m", "property": "dilute substitutional solute", "of": {"solute": "As"}, "method": {"name": "r²SCAN supercell, relaxed in a fixed cell and corrected for its strain", "program": "dft", "known_error": "In pure non-magnetic metals, plain r²SCAN missed 22 measured heats of solution by 0.13 eV on average and up to 0.5, 32 changes of volume by 0.6 Å³ and up to 3.8, with transition metals' the worst, and 18 bindings with a vacancy by 0.07 eV and up to 0.2, and all three heats at saturation were 0.3 to 0.7 eV too high; no compound was checked; no magnet was checked in this functional."}, "notes": ["One atom of As took the place of one of Si or Fe or Co in a ferromagnetic supercell of 64 atoms that repeats every 9.7 Å, and the atoms were relaxed in the fixed cell. Each of three unlike sites was calculated.", "The remaining notes are on the crystal's structure and ground state.", "r²SCAN can give a metal moments that are too large, or that the real one lacks, and can choose the wrong order."], "caution": "Some of these results are doubtful; see the notes after them.", "structure": {"cell": {"a": 5.6}, "sites": [["Co", "8c", 0.25, 0.25, 0.25], ["Fe", "4a", 0, 0, 0], ["Si", "4b", 0.5, 0.5, 0.5]], "relaxed_in": "r²SCAN", "starting_structure": "a calculated one from the Materials Project"}, "values": {"replaces": "Si", "heat_of_solution_from_its_element_eV": 0.36, "chemical_potential_of_the_replaced_atom_for_that_heat_from_its_element_eV": -1.23, "heat_of_solution_at_saturation_eV": 0.78, "change_of_volume_Å3_per_solute_atom": 3.8}, "ground_state": {"method": "r²SCAN", "program": "dft", "energy_above_hull_meV_per_atom": 0, "magnetic_order": "ferromagnetic"}, "notes_on_the_results": {"notes": ["Its heat of solution on Si is 0.36 eV, counted from black As (space group Cmce, not its usual form). That is for the growth of the host that favours the solute most, with a chemical potential, counted from the element at 0 K, of −1.23 eV for Si, in equilibrium with elemental Co and solid Fe₃Co₄ from Alexandria. The heat would be 1.43 eV on Fe and 3.66 eV on Co, in the growth that favours each. So those differences needn't be site preferences. The As prefers the site of Si to that of Fe by 1.31 eV where the host is grown poorest in Si, and the site of Si to that of Fe by 0.78 eV where it is poorest in Fe or Co. At saturation the heat on Si is 0.78 eV, with chemical potentials, counted from the elements at 0 K, of −0.42 eV for As and −1.23 eV for Si, in equilibrium with elemental Co, solid CoAs₂ from the Materials Project and solid Fe₃Co₄ from Alexandria. That heat depends on how stable solid Fe₃Co₄ really is, for which only a predicted structure was used. The higher the heat at saturation, the less dissolves.", "With the As on Si, relaxing moves the nearest atoms: 8 Co by 0.02 Å outwards; 6 Fe by 0.03 Å outwards. The As stays on the site, and as nearest neighbours has 8 Co at 2.44 Å and 6 Fe at 2.83 Å. By the cell's stress and the host's bulk modulus, each atom of As would swell the crystal by 3.8 Å³, or 34% of a mean atom's volume. The As has next to no moment. It changes the crystal's net moment by +0.76 μB.", "On Fe the As would change the volume by +3.4 Å³, and has 8 Co at 2.42 Å and 6 Si at 2.87 Å. On Co it would change the volume by +7.7 Å³, and has 4 Fe at 2.31 to 2.46 Å, 4 Si at 2.54 to 2.73 Å and 6 Co at 2.68 to 3.00 Å.", "No site between the atoms was calculated. Each cell was relaxed again after the As had been pushed 0.3 Å off its place, so that no symmetry could hold it. That lowered the cell's energy by 0.08 eV for the lone As on Co, and the results above are for that form. A lower form may still have been missed. Zero-point motion and the entropy of vibrations are left out."]}, "run_times": {"this_property": ["Choice of a supercell: 3 s on 16 vCPUs (AMD EPYC).", "r²SCAN single point, 3 runs (4 atoms, 3,456 k-points, spin-polarised): 11 to 13 s each on 4 vCPUs (AMD EPYC), summing to 36 s.", "r²SCAN single point, 4 runs (64 atoms, 6×6×6 k-mesh, spin-polarised): 78 s to 14 min each on 16 vCPUs (AMD EPYC), summing to 19 min.", "r²SCAN relaxation in a fixed cell, 10 runs (64 atoms, 3×3×3 k-mesh, spin-polarised): from 27 s (3 steps) to 5.4 min (8 steps) on 16 vCPUs (AMD EPYC), summing to 20 min.", "Together these used 10 vCPU-hours.", "Its runs, timed or not, include those on the perfect crystal, but not any shared ones behind its elements' energies and its competing phases."]}}